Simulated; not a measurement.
{"formula": "C10H10K2O8S2", "space_group": "P2_1/c", "property": "refractive index and optical absorption", "method": {"name": "r²SCAN+rVV10 by independent particles, moved to HSE06's gap, without excitons, local fields, phonons or spin–orbit coupling", "program": "dft", "known_error": "In our tests on 54 crystals with direct gaps over 1.2 eV, it missed the refractive index measured below the gap by 3% on average, while Abbe numbers were about a quarter too high, and absorption near the edge was often only half the measured."}, "notes": ["Local fields, which are strong in a molecule or a molecular ion, would lower the index most along its bonds, and can halve the birefringence, though they hardly changed a carbonate's.", "The onsets share the error of HSE06's gap. In our tests on 150 semiconductors to which it gave 1 to 4 eV, HSE06 missed the measured gap by 0.3 eV on average, and was up to about 1 eV too narrow in ionic ones.", "Coordinates of k are in the reciprocal axes of the conventional cell.", "The remaining notes are on the crystal's structure and ground state.", "The gap in r²SCAN+rVV10 is typically 20 to 30% too narrow, by our tests."], "structure": {"cell": {"a": 11.03, "b": 8.271, "c": 7.927, "beta": 103.79}, "sites": [["K", "4e", 0.0268, 0.2282, 0.1976], ["H", "4e", 0.1524, 0.5507, 0.5618], ["H", "4e", 0.182, 0.0309, 0.9002], ["H", "4e", 0.2992, 0.2103, 0.4704], ["H", "4e", 0.3517, 0.6492, 0.6287], ["H", "4e", 0.4314, 0.0847, 0.8847], ["C", "4e", 0.3624, 0.6058, 0.05], ["C", "4e", 0.393, 0.179, 0.4636], ["C", "4e", 0.4091, 0.7588, 0.0894], ["C", "4e", 0.4371, 0.0195, 0.5031], ["C", "4e", 0.4679, 0.205, 0.918], ["O", "4e", 0.1336, 0.0436, 0.9874], ["O", "4e", 0.1369, 0.5122, 0.8925], ["O", "4e", 0.1572, 0.7173, 0.1165], ["O", "4e", 0.2158, 0.0613, 0.6951], ["S", "4e", 0.2069, 0.5659, 0.0639]], "relaxed_in": "r²SCAN+rVV10", "starting_structure": "a measured one from the Crystallography Open Database"}, "values": {"refractive_index_at_long_wavelengths": 1.74, "electronic_permittivity": 3.02, "refractive_index_at_589_nm": 1.79, "refractive_index_at_589_nm_by_polarisation": {"nearly perpendicular to the ab plane": 1.58, "at 9° from a": 1.86, "along b": 1.92}, "birefringence_at_long_wavelengths": 0.278, "birefringence_at_589_nm": 0.331, "abbe_number": 17, "onset_of_direct_absorption_at_1_per_μm_eV": 3.63, "onset_above_band_gap_eV": 0.0, "onset_of_direct_absorption_at_10_per_μm_eV": 3.94, "direct_absorption_at_589_nm_per_μm": 0, "efficiency_of_an_ideal_solar_cell_0.5_μm_thick_by_direct_absorption_percent": 0.8}, "ground_state": {"method": "r²SCAN+rVV10", "program": "dft", "energy_above_hull_meV_per_atom": 150, "magnetic_order": "none"}, "notes_on_the_results": {"notes": ["Every transition is moved up by 0.66 eV, which makes the least direct gap 3.63 eV, as in HSE06. That is also its band gap.", "The transition across r²SCAN+rVV10's least direct gap, at the zone-boundary point k = (0.5, 0, 0), is weak: its Kane energy 2|p|²/m is 0.82 eV, as a mean over polarisations. The first transition at that point whose mean Kane energy is 1 eV or more lies 0.79 eV higher.", "Some polarisation reaches 1 per μm at 3.63 eV, and each has done so by 4.55 eV. But they don't all reach it at once until 4.81 eV.", "Up to 11 eV, the mean ε₂, smoothed by 0.1 eV, has 5 peaks, of which the lowest in energy and the most prominent are 1.7 at 4.1 eV, 6.1 at 5.1 eV, 2.2 at 5.9 eV and 2.6 at 7.0 eV."]}, "run_times": {"this_property": ["HSE06 single point with band energies (64 atoms, 18 k-points, bands at 6 k-points): 30 s on 32 vCPUs (AMD EPYC).", "r²SCAN+rVV10 single point with independent-particle optics (64 atoms, 24 k-points, 12-point k-mesh for the optics, 292 bands, k·p interpolation between the k-points): 55 s on 16 vCPUs (AMD EPYC).", "r²SCAN+rVV10 single point with independent-particle optics (64 atoms, 24 k-points, 1 k-point for the optics, 92 empty bands): 40 s on 16 vCPUs (AMD EPYC).", "Together these used 41 vCPU-minutes."]}}